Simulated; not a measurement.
{"formula": "Nb3VMo", "space_group": "C2/m", "property": "plasma frequency and Fermi velocity", "method": {"name": "r²SCAN", "program": "The DFT code and BoltzTraP2 26.3.1", "known_error": "In our tests on 28 metals, its plasma frequencies missed the measured ones by 13% in the median and were mostly too high, most of all in the magnets Fe and FeSn, at 1.7 and 2.6 times the measured."}, "notes": ["BoltzTraP2 interpolated the bands from 10401 irreducible k-points. The sums over the Fermi surface are at 300 K, without spin–orbit coupling. The plasma frequency is Drude's, unscreened. All electrons are taken to have one mean free path λ, which isn't calculated. Correlations that make electrons heavier are left out.", "These are the figures of the magnetic order that is given, and can change much with that order.", "The remaining notes are on the crystal's structure and ground state.", "r²SCAN can give a metal moments that are too large, or that the real one lacks, and can choose the wrong order."], "caution": "Some of these results are doubtful; see the notes after them.", "values": {"plasma_frequency_eV": 3.6, "rms_fermi_velocity_1e5_m_per_s": 3.02, "resistivity_times_mean_free_path_1e-16_ohm_m2": 12.8, "lowest_plasma_frequency_eV": 3.5, "highest_plasma_frequency_eV": 3.74, "resistivity_times_mean_free_path_along_best_axis_1e-16_ohm_m2": 11.3, "resistivity_times_mean_free_path_along_worst_axis_1e-16_ohm_m2": 13.8}, "structure": {"cell": {"a": 13.3, "b": 4.584, "c": 5.548, "beta": 97.65}, "sites": [["Nb", "4i", 0.006, 0, 0.2537], ["Nb", "4i", 0.2027, 0, 0.6508], ["Nb", "4i", 0.3958, 0, 0.0514], ["V", "4i", 0.4029, 0, 0.5498], ["Mo", "4i", 0.1993, 0, 0.1533]], "relaxed_in": "r²SCAN", "starting_structure": "a calculated one from the Alexandria database"}, "ground_state": {"method": "r²SCAN", "program": "dft", "energy_above_hull_meV_per_atom": 40, "magnetic_order": "antiferromagnetic"}, "notes_on_the_results": {"notes": ["The plasma frequency is 3.74 eV along b, 3.56 at 18° from a and 3.50 at 18° from the normal to the ab plane, with a root mean square of 3.60. On their own k-mesh, these sums have 0.91 states per eV and atom at the Fermi level.", "The resistivity times λ is 11.3 × 10⁻¹⁶ Ω m² along b, 13.5 at 15° from the normal to the ab plane and 13.8 at 15° from a, with a harmonic mean of 12.8.", "These figures aren't quite converged: between the two densest k-meshes that were used, the lowest, the middle and the highest plasma frequency differ by 0.15, 0.12 and 0.13 eV, and their root mean square by 4%.", "The remaining notes are on the crystal's structure and ground state.", "Against the structure on which the magnetic orders were first compared, the lowest one's relaxation strains the crystal by up to 1.4%."]}, "run_times": {"this_property": ["r²SCAN single point with band energies, 52 runs (20 atoms, 288 k-points, spin-polarised): from 36 s (bands at 69 k-points) to 4.2 min (bands at 363 k-points) on 16 vCPUs, summing to 1.8 h.", "BoltzTraP2, band interpolation and Boltzmann transport, 4 runs (20 atoms, 28 bands): from 5 s (69 irreducible k-points) to 16 s (1,318 irreducible k-points) on 4 vCPUs (AMD EPYC), summing to 33 s.", "BoltzTraP2, band interpolation and Boltzmann transport, 2 runs (20 atoms, 28 bands): 42 s (3,634 irreducible k-points) and 5.9 min (10,401 irreducible k-points) on 32 vCPUs.", "Together these used 33 vCPU-hours."]}}